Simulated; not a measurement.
{"formula": "ZrRhSi3", "space_group": "Cmmm", "property": "Bader charges", "method": {"name": "r²SCAN, with Bader's analysis of the density", "program": "our DFT code", "known_error": "In our tests on over 100 crystals, our DFT code's and VASP's mean charges of an element differed by 0.01 e in the median, and by about 0.3 e at most, in perchlorates, where our DFT code's match a calculation with all the electrons."}, "notes": ["Sites are numbered by element in the order of the structure's list, and are given only where an element's atoms differ by 0.05 e or more.", "A Bader charge is not an oxidation state: in a salt it's usually smaller, and in an alloy it also counts how the atoms share the space.", "Our own script averages the atoms' charges, and gives any maximum of the density on a bond between two like atoms of a non-metal or metalloid to those atoms.", "Electrons between the atoms, as in an electride, count as an atom's unless the density has a maximum there."], "values": {"mean_charges_e": {"Zr": 1.64, "Rh": -2.13, "Si": 0.16}, "charges_of_unlike_sites_e": {"Si1": 0.6, "Si2": 0.47, "Si3": -0.58}, "mean_basin_volumes_Å3": {"Zr": 14.6, "Rh": 21.5, "Si": 15.1}}, "structure": {"cell": {"a": 3.96, "b": 21.215, "c": 3.877}, "sites": [["Zr", "4i", 0, 0.1768, 0], ["Rh", "4j", 0, 0.3866, 0.5], ["Si", "4i", 0, 0.445, 0], ["Si", "4j", 0, 0.0554, 0.5], ["Si", "4j", 0, 0.2795, 0.5]], "relaxed_in": "r²SCAN", "starting_structure": "a calculated one from the Alexandria database"}, "ground_state": {"method": "r²SCAN", "program": "our DFT code", "energy_above_hull_meV_per_atom": 45, "magnetic_order": "none"}, "run_times": {"this_property": ["Our DFT code, r²SCAN single point with Bader charges (10 atoms, 560 k-points): 52 s on 4 vCPUs (Intel Xeon)."]}}